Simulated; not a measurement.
{"formula": "V2MnRu", "space_group": "P4/mmm", "property": "surface energy and work function", "of": {"face": "(0 0 1)", "terminations": ["V, with Mn at 1.47 Å beneath it as cut", "Ru, with V at 1.52 Å beneath it as cut"]}, "method": {"name": "r²SCAN on a slab", "program": "dft", "known_error": "In our r²SCAN tests on four faces of Fe and Ni, work functions were 0.25 to 1.0 eV too low, and Fe's mean surface energy matched measurement; other magnets' are untested."}, "notes": ["The slab was started in the crystal's magnetic order, and no other was tried at the face.", "The surface stress is rough: in our test on one face of a metal, it went from 0.8 to 1.9 N/m with the mesh and the thickness.", "The moments are sizes, for each element's outermost atoms, however deep those lie. Each is within a sphere whose radius is about 0.4 of its atom's shortest bond, so a change in that bond at the face changes the value by that alone.", "The cut breaks 44.9 V–Ru (2.60 Å), 11.2 Mn–Ru (2.99 Å) and 11.2 V–V (3.04 Å) bonds per nm², for the two new faces together.", "The slab's two sides differ, so its energy and stress are their means, and any pair of numbers is in the order of the terminations.", "The slab is bare and stoichiometric. A learned potential (PET-OMat) chose its cut and starting positions, from which r²SCAN relaxed it, with its middle held. A reconstruction may have been missed, and no other thickness was tried.", "The remaining notes are on the crystal's structure and ground state.", "r²SCAN can give a metal moments that are too large, or that the real one lacks, and can choose the wrong order."], "caution": "The crystal's structure or ground state is in some doubt; see the notes after the results.", "values": {"mean_surface_energy_J_per_m2": 2.66, "work_function_eV": [3.35, 4.1], "mean_tensile_surface_stress_averaged_over_directions_N_per_m": 1.9, "outer_atoms_move_out_from_slab_middle_A": [{"V": -0.04}, {"Ru": -0.27}], "moment_within_spheres_of_topmost_atoms_μB": [{"V": 2.38, "Mn": 2.7, "Ru": 0.46}, {"V": 0.88, "Mn": 2.64, "Ru": 0.2}], "their_moment_within_spheres_in_the_crystal_μB": [{"V": 1.47, "Mn": 2.75, "Ru": 0.45}, {"V": 1.47, "Mn": 2.75, "Ru": 0.45}]}, "structure": {"cell": {"a": 2.985, "c": 5.984}, "sites": [["V", "2g", 0, 0, 0.2459], ["Mn", "1c", 0.5, 0.5, 0], ["Ru", "1d", 0.5, 0.5, 0.5]], "relaxed_in": "r²SCAN", "starting_structure": "a calculated one from the Open Quantum Materials Database", "slab": {"atoms": 12, "thickness_A": 18.0, "surface_cell": {"a": 2.98, "b": 2.98, "gamma": 90.0}}}, "ground_state": {"method": "r²SCAN", "program": "dft", "energy_above_hull_meV_per_atom": 34, "magnetic_order": "ferrimagnetic"}, "notes_on_the_results": {"notes": ["Another cut of this face gives 3.01 J/m².", "The remaining notes are on the crystal's structure and ground state.", "Learned potentials relaxed some other structures of this formula and put them higher, and DFT didn't calculate them, so one may still be lower."]}, "run_times": {"this_property": ["The learned potential PET-OMat, first guess at the structure, which DFT may not use (4 atoms): 7 s on 4 vCPUs (AMD EPYC).", "The learned potential PET-OMat, screening and relaxations of candidate slabs, 3 runs (at most 96 atoms): from 29 s (1 face) to 91 s (14 faces) on 16 vCPUs, summing to 2.5 min.", "r²SCAN relaxation in a fixed cell, 5 runs (spin-polarised, cell with vacuum): from 39 s (20 atoms, 65 k-points, 6 steps) to 2.8 min (32 atoms, 52 k-points, 7 steps) on 16 vCPUs, summing to 7.2 min.", "r²SCAN single point, 7 runs (spin-polarised): from 20 s (8 atoms, 1,859 k-points) to 80 s (32 atoms, 95 k-points, cell with vacuum) on 16 vCPUs, summing to 5.0 min.", "r²SCAN single point, 3 runs (4 atoms, spin-polarised): from 30 s (3,971 k-points) to 88 s (4,123 k-points) on 4 vCPUs (Intel Xeon), summing to 3.0 min.", "Together these used 4.1 vCPU-hours.", "These runs were for 5 cuts of its faces together."]}}